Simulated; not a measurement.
{"formula": "CaSi", "space_group": "Cmcm", "property": "surface energy and work function", "of": {"face": "(1 1 0)", "termination": "Ca, with Si at 1.23 Å beneath it as cut"}, "method": {"name": "r²SCAN on a slab", "program": "dft", "known_error": "In our r²SCAN tests, work functions were 0.2 eV too low on average and up to 0.7 (37 faces of 16 crystals), and five elements' mean surface energies within 21% of measurement; compounds' are untested."}, "notes": ["The surface stress is rough: in our test on one face of a metal, it went from 0.8 to 1.9 N/m with the mesh and the thickness.", "The cut breaks 26.5 Ca–Si (3.09 to 3.17 Å) and 17.7 Ca–Ca (3.54 to 3.83 Å) bonds per nm², for the two new faces together.", "The slab is bare and stoichiometric. A learned potential (PET-OMat) chose its cut and starting positions, from which r²SCAN relaxed it. A reconstruction may have been missed, and no other thickness was tried."], "values": {"surface_energy_J_per_m2": 1.1, "work_function_eV": 2.25, "tensile_surface_stress_averaged_over_directions_N_per_m": 0.9, "outer_atoms_move_out_from_slab_middle_A": {"Ca": -0.1}}, "structure": {"cell": {"a": 4.546, "b": 10.69, "c": 3.902}, "sites": [["Ca", "4c", 0, 0.1383, 0.25], ["Si", "4c", 0, 0.4313, 0.25]], "relaxed_in": "r²SCAN", "starting_structure": "a measured one from the Crystallography Open Database", "slab": {"atoms": 16, "thickness_A": 16.7, "surface_cell": {"a": 3.9, "b": 5.81, "gamma": 90.0}}}, "ground_state": {"method": "r²SCAN", "program": "dft", "energy_above_hull_meV_per_atom": 0, "magnetic_order": "none"}, "run_times": {"this_property": ["The learned potential PET-OMat, first guess at the structure, which DFT may not use (4 atoms): 6 s on 4 vCPUs (Intel Xeon).", "The learned potential PET-OMat, screening and relaxations of candidate slabs, 3 runs (at most 112 atoms): from 30 s (1 face) to 68 s (12 faces) on 16 vCPUs (AMD EPYC), summing to 2.1 min.", "r²SCAN relaxation in a fixed cell (12 atoms, 80 k-points, cell with vacuum, 4 steps): 29 s on 4 vCPUs (Intel Xeon 6975P-C).", "r²SCAN relaxation in a fixed cell, 3 runs (cell with vacuum): from 14 s (16 atoms, 70 k-points, 4 steps) to 95 s (32 atoms, 35 k-points, 5 steps) on 16 vCPUs (AMD EPYC), summing to 2.1 min.", "r²SCAN single point, 4 runs: from 16 s (4 atoms, 2,448 k-points) to 41 s (4 atoms, 2,184 k-points) on 4 vCPUs, summing to 1.8 min.", "r²SCAN single point, 4 runs: from 12 s (8 atoms, 1,190 k-points) to 93 s (32 atoms, 70 k-points, cell with vacuum) on 16 vCPUs (AMD EPYC), summing to 2.4 min.", "Together these used 1.9 vCPU-hours.", "These runs were for 4 cuts of its faces together."]}}